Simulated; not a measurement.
{"formula": "CdCr2O4", "space_group": "Fd-3m", "property": "the optical frequencies, with the atoms that move in each", "method": {"name": "lattice dynamics at Γ, starting from the crystal as relaxed in rev-vdW-DF2", "program": "VASP 6.6.1", "run_in": "rev-vdW-DF2", "as_run": ["VASP calculated the vibrations at Γ from displacements in rev-vdW-DF2, for the relaxed crystal, in its magnetic order and averaged over that order's domains."], "in_general": "The harmonic frequencies at the zone centre of the primitive cell are calculated in the ground state's own method and magnetic order, for a metal or an insulator. They leave out the longitudinal shift, anharmonicity and the rest of the zone, so they can't show that a crystal is stable. Against 15 or more crystals' measurements, r²SCAN's and HSE06's highest frequency was typically 2 or 3% off, more if soft. Our DFT code gives the force constants, or VASP the forces on displaced atoms, from which our own scripts take them. The scripts impose the crystal's symmetry and the acoustic sum rule, and find the modes."}, "notes": ["VASP calculated the vibrations at Γ from displacements in rev-vdW-DF2, for the relaxed crystal, in its magnetic order and averaged over that order's domains."], "structure": {"origin_choice": 2, "cell": {"a": 8.617}, "sites": [["Cd", "8a", 0.125, 0.125, 0.125], ["Cr", "16d", 0.5, 0.5, 0.5], ["O", "32e", 0.2687, 0.2687, 0.2687]], "relaxed_in": "rev-vdW-DF2", "starting_structure": "a measured one from the Crystallography Open Database"}, "values": {"lowest_optical_vibration_at_Γ_in_cm⁻¹": 127, "highest_vibration_at_Γ_without_the_longitudinal_shift_in_cm⁻¹": 657}, "notes_on_the_results": {"notes": ["Optical vibrations at Γ in cm⁻¹, each with the element that has the largest share of its kinetic energy: 127 (×3, 96% Cd), 136 (×3, 49% Cd), 188 (×3, 74% Cr), 274 (×2, 97% Cr), 331 (×3, 81% Cr), 389 (×3, 100% O), 403 (×3, 74% O), 416 (96% Cr), 424 (×2, 100% O), 431 (×2, 97% O), 445 (×3, 65% O), 468 (×3, 98% O), 565 (×3, 98% O), 575 (×3, 84% O), 632 (96% O), 657 (100% O). In a polar crystal these are the transverse frequencies.", "Each element's frequency in cm⁻¹, if one of its atoms moved in every primitive cell, all in step, with the other atoms held, as a root mean square over sites and directions: Cd 156, Cr 314 and O 467. The root mean square of all the frequencies at Γ, with the three acoustic ones as zero, is 395 cm⁻¹."]}, "run_times": {"this_calculation": ["VASP, rev-vdW-DF2 forces in one displaced cell for Γ phonons, 11 runs (28 atoms, 72 k-points, spin-polarised): 19 to 41 min each on 16 vCPUs, summing to 5.1 h."]}}